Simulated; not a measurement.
{"formula": "SrSO4", "space_group": "Pnma", "property": "point defect", "of": {"defect": "interstitial O"}, "method": {"name": "HSE06 supercell at one k-point, with the atoms held where r²SCAN left them after a search in PBEsol, and corrected for its size", "program": "VASP 6.6.1, with our DFT code for the band gap and the permittivities, and pydefect 0.10.1 for the correction"}, "notes": ["Charges from +2 to −2 were calculated, in a supercell of 96 atoms whose images lie 10.8 Å apart. There, at one mean-value k-point, away from Γ, VASP relaxed 16 defect structures with PBEsol, and then, with r²SCAN, the best at each charge that the defect held. A relaxation stops, often at its first step in the second functional, once it is predicted to gain under 4 meV more in the first or 8 meV in the second, and that gain is counted. One that runs out of steps may have up to 50 meV left. The size correction (after Kumagai and Oba) uses a static permittivity of 8 to 38 by axis.", "Each charge's spin was chosen at a k-point that splits degenerate levels, and in PBEsol unless another came close there, so a higher one may be the true one. Only its likeliest places were calculated, so a lower one may have been missed. Only the nearest neighbours are listed, so longer bonds may be left out.", "The remaining notes are on the crystal's structure and ground state.", "The gap in r²SCAN is typically 20 to 30% too narrow, by our tests."], "caution": "Some of these results are doubtful; see the notes after them.", "structure": {"cell": {"a": 8.361, "b": 5.353, "c": 6.883}, "sites": [["Sr", "4c", 0.1838, 0.25, 0.1572], ["S", "4c", 0.0629, 0.25, 0.6842], ["O", "4c", 0.1952, 0.25, 0.542], ["O", "4c", 0.4057, 0.25, 0.9095], ["O", "8d", 0.0781, 0.0249, 0.8104]], "relaxed_in": "r²SCAN", "starting_structure": "a measured one from the Crystallography Open Database"}, "values": {"host_band_gap_eV": 8.09, "stable_charges": [2, 1, 0, -2], "transition_levels": [{"charges": "+2/+1", "above_valence_band_eV": 0.57, "below_conduction_band_eV": 7.52}, {"charges": "+1/0", "above_valence_band_eV": 1.39, "below_conduction_band_eV": 6.7}, {"charges": "0/-2", "above_valence_band_eV": 3.72, "below_conduction_band_eV": 4.37}]}, "ground_state": {"method": "r²SCAN", "program": "our DFT code", "energy_above_hull_meV_per_atom": 0, "magnetic_order": "none"}, "notes_on_the_results": {"notes": ["VASP then ran HSE06 on five of the defect's structures and on the perfect cell, with the atoms held. Those are the states that were stable in r²SCAN or might become so, and the hybrid hasn't tested any other charge. The valence-band top is the perfect cell's highest level, moved by r²SCAN's step from its k-point to the true top, and the gap of 8.1 eV is HSE06's by our DFT code.", "As the Fermi level rises through the gap, the defect's charge goes from +2 to +1, then 0, then −2. (+2/+1) lies 0.57 eV above the valence-band top and 7.52 eV below the conduction-band bottom. (+1/0) lies 1.39 eV above the valence-band top and 6.70 eV below the conduction-band bottom. (0/−2) lies 3.72 eV above the valence-band top and 4.37 eV below the conduction-band bottom. It takes more than one electron at once (negative U), and there the charge −1 lies 0.33 eV higher.", "Counting from the valence-band top, the study from r²SCAN's energies, in the same gap, has (+2/+1) at 0.58 eV; (+1/0) at 1.47 eV; (0/−2) at 3.61 eV.", "At a charge of −2, it has 1 S at 1.66 Å and 2 Sr at 2.52 Å, and one O atom has moved 1.1 Å away from it. At a charge of 0, it has 1 O at 1.48 Å, and one O atom has moved 0.7 Å away from it. At a charge of +1, with one unpaired electron and 67% of the atoms' spin on one O, it has 1 O at 1.34 Å. At a charge of +2, it has 2 O at 1.40 to 1.52 Å.", "At a charge of +2, HSE06 leaves a force of 1.4 eV/Å, net of any in the perfect cell, on an atom, so that state might gain up to some tenths of an eV by relaxing.", "In the study in r²SCAN, the last hole at a charge of +2 is bound hardly more deeply, if at all, than one that traps itself in the perfect crystal, which gains 1.08 eV with its self-interaction avoided. So it may belong or pass to the host, and that charge may not be stable. HSE06 often makes so wide a gap too narrow, by a few tenths of an eV or, in the widest, by over 2 eV, so levels may lie further from one edge or both than is given, and one just inside the true gap may be missed.", "Another form of this crystal is 2 meV per atom lower, so this one may be unstable to a distortion that this supercell can't hold."], "on_the_method": {"known_error": "This sort of defect wasn't checked systematically, but donors' levels deeper than 0.1 eV were 0.3 eV from measured ones on average, and anion vacancies' 0.5 eV."}}, "run_times": {"this_property": ["Our DFT code, r²SCAN single point (24 atoms, 36 k-points): 10 s on 4 vCPUs (AMD EPYC).", "Our DFT code, HSE06 single point with band energies (24 atoms, 24 k-points, bands at 3 k-points): 70 s on 16 vCPUs (AMD EPYC).", "Our DFT code, r²SCAN single point with band energies (24 atoms, 90 k-points, bands at 4 k-points): 19 s on 4 vCPUs (AMD EPYC).", "Our DFT code, r²SCAN DFPT Γ-point phonons, permittivity and Born charges with their ground state (24 atoms, 36 k-points, further k-points of its own for the field's response): 47 s on 16 vCPUs (AMD EPYC).", "pydefect, finite-size charge corrections, 19 runs: 2 to 3 s each on 4 vCPUs (AMD EPYC), summing to 54 s.", "Its runs, timed or not, include those on the perfect crystal, and the semilocal search for the defect's structures."]}}